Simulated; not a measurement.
{"formula": "Ti3Au2Al3", "space_group": "Pmmm", "property": "electric field gradients and quadrupole couplings", "method": {"name": "r²SCAN", "program": "dft", "known_error": "These runs use the DFT code's usual PAW data, as the ground state did."}, "notes": ["The gradients are for atoms at rest. Vzz is the tensor's principal value of largest size. A coupling is the size of eQVzz/h, for the isotope's tabulated quadrupole moment Q (Stone, IAEA, INDC(NDS)-0833, 2021). A site's number counts its element's sites in the structure's order.", "Spin–orbit coupling is left out, which can move the gradients at and beside Au. In our tests it moved some heavy elements' by next to nothing, and Bi's in Bi₂Se₃ by over half.", "The gradients are those of the magnetic state, whose order, uneven filling of the orbitals or slight distortion can give a site a gradient or an asymmetry that the structure's symmetry forbids. Where it makes a site's atoms differ, the largest is given. An NQR line leaves out the hyperfine field of that order, which would split it.", "The remaining notes are on the crystal's structure and ground state.", "r²SCAN can give a metal moments that are too large, or that the real one lacks, and can choose the wrong order."], "structure": {"cell": {"a": 4.053, "b": 4.117, "c": 7.7}, "sites": [["Ti", "1a", 0, 0, 0], ["Ti", "2s", 0.5, 0, 0.2531], ["Au", "2r", 0, 0.5, 0.2522], ["Al", "1c", 0, 0, 0.5], ["Al", "1f", 0.5, 0.5, 0], ["Al", "1h", 0.5, 0.5, 0.5]], "relaxed_in": "r²SCAN", "starting_structure": "a calculated one from the Alexandria database"}, "values": {"sites": {"Ti1": {"Vzz_1e21_V_per_m2": -0.18, "asymmetry": 0.55, "isotope": "49Ti", "quadrupole_coupling_size_MHz": 1.08, "highest_NQR_line_MHz": 0.224}, "Ti2": {"Vzz_1e21_V_per_m2": 0.63, "asymmetry": 0.68, "isotope": "49Ti", "quadrupole_coupling_size_MHz": 3.76, "highest_NQR_line_MHz": 0.766}, "Au": {"Vzz_1e21_V_per_m2": 18.6, "asymmetry": 0.43, "Vzz_axis": "along c", "isotope": "197Au", "quadrupole_coupling_size_MHz": 246, "highest_NQR_line_MHz": 127}, "Al1": {"Vzz_1e21_V_per_m2": 1.87, "asymmetry": 0.29, "isotope": "27Al", "quadrupole_coupling_size_MHz": 6.64, "highest_NQR_line_MHz": 1.96}, "Al2": {"Vzz_1e21_V_per_m2": -2.89, "asymmetry": 0.0, "isotope": "27Al", "quadrupole_coupling_size_MHz": 10.2, "highest_NQR_line_MHz": 3.07}, "Al3": {"Vzz_1e21_V_per_m2": 1.96, "asymmetry": 0.03, "isotope": "27Al", "quadrupole_coupling_size_MHz": 6.95, "highest_NQR_line_MHz": 2.09}}}, "ground_state": {"method": "r²SCAN", "program": "dft", "energy_above_hull_meV_per_atom": 12, "magnetic_order": "antiferromagnetic"}, "notes_on_the_results": {"notes": ["By Löwdin's projections in the DFT code, Au's d orbitals hold 9.51 electrons, and dxy + dx²−y² − (dxz + dyz)/2 − dz² is −0.03, with z along the axis of Vzz. These counts move charge from anions to cations, so they compare only between sites with like neighbours, and to about 0.03 electron. A positive imbalance makes Vzz more positive, but uneven p orbitals, which aren't counted, often outweigh it.", "The gradient at Au is less sure than the known error says. Those of linear gold(I) were 11 to 38% too small, and those of square-planar gold(III) up to 1.9 mm/s off, most of all where the measured one is near zero.", "At Ti1, Ti2, Al1, Al2 and Al3, a coarser mesh of k-points may change the gradient by up to a quarter, or by 0.04 × 10²¹ V/m² where it is small."]}, "run_times": {"this_property": ["r²SCAN single point with electric field gradients (16 atoms, 792 k-points, spin-polarised): 3.1 min on 16 vCPUs (Intel Xeon).", "r²SCAN single point with electric field gradients on a coarser k-mesh as a check (16 atoms, 336 k-points, spin-polarised): 3.0 min on 4 vCPUs (Intel Xeon).", "r²SCAN single point (16 atoms, 336 k-points, spin-polarised): 55 s on 16 vCPUs (AMD EPYC).", "Together these used 76 vCPU-minutes."]}}